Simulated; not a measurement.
{"formula": "YRh2Al2", "space_group": "P4/nmm", "property": "relaxed structure and formation energy", "method": {"name": "r²SCAN", "program": "dft", "known_error": "On alloys and other crystals with few anions or none in our tests, it missed measured formation enthalpies by 0.05 eV per atom and volumes by 1.5% on average. Its competing phases and elements may have used any of our builds. Put on one zero, their energies agreed within 0.13 meV per atom in nine of ten, but about one magnetic run in fifty ended in another state."}, "notes": ["A learned potential took the relaxation's first steps, and DFT finished it. No distortion of lower symmetry was looked for, except any that an order of spins or orbitals brings, so the crystal may be unstable against one.", "The hull is built from a list of measured and predicted phases of these elements, in the same method. Most of those were relaxed by a learned potential and then loosely by DFT, which in a few left the potential's cell as it was.", "In our tests the cohesive energies of 22 transition metals missed by 0.4 eV per atom on average, and a compound carries its elements' errors in proportion.", "The states at the Fermi level are averaged over about 0.1 eV.", "A label such as Rh1 counts that element's sites, in the structure's order.", "The formation energy is relative to hcp Y (ferromagnetic in r²SCAN, unlike the real metal; the moments lower that metal by about 40 meV per Y atom), fcc Rh and fcc Al.", "Our list of phases has no other structure of this formula, so none was compared."], "values": {"formation_energy_eV_per_atom": -0.971, "energy_above_hull_meV_per_atom": 69, "cohesive_energy_eV_per_atom": 5.41, "band_gap_eV": 0.0, "states_at_fermi_level_per_eV_per_atom": 0.49, "unenhanced_sommerfeld_coefficient_mJ_per_K2_per_mol_of_atoms": 1.15, "density_g_per_cm3": 6.54, "volume_Å3_per_atom": 17.7, "magnetic_order": "none", "dimensions_of_bonding": 3, "is_polar": false, "nearest_neighbours_Å": {"Rh–Al": 2.43, "Y–Rh": 3.16}, "neighbours": {"Y": "8 Rh (4 at 3.16 and 4 at 3.26 Å) and 8 Al (4 at 3.21 and 4 at 3.34 Å)", "Rh1": "4 Al at 2.43 Å, 4 Rh at 3.00 Å and 4 Y at 3.16 Å [distorted cuboctahedron]", "Rh2": "5 Al (1 at 2.44 and 4 at 2.48 Å) and 4 Y at 3.26 Å", "Al1": "4 Rh at 2.48 Å, 4 Al at 3.00 Å and 4 Y at 3.34 Å", "Al2": "5 Rh (4 at 2.43 and 1 at 2.44 Å) and 4 Y at 3.21 Å"}, "lowest_mixture_of_other_formulas": [{"formula": "YRhAl", "space_group": "Pnma", "share_of_atoms": 0.6, "formation_energy_eV_per_atom": -0.956, "structure_is_by_analogy": true}, {"formula": "RhAl", "space_group": "Pm-3m", "share_of_atoms": 0.4, "formation_energy_eV_per_atom": -1.167, "structure_is_from": "the Materials Project"}], "energy_above_that_mixture_meV_per_atom": 69}, "structure": {"origin_choice": 2, "cell": {"a": 4.237, "c": 9.86}, "sites": [["Y", "2c", 0.25, 0.25, 0.2375], ["Rh", "2a", 0.75, 0.25, 0], ["Rh", "2c", 0.25, 0.25, 0.6313], ["Al", "2b", 0.75, 0.25, 0.5], ["Al", "2c", 0.25, 0.25, 0.8787]], "relaxed_in": "r²SCAN", "before_relaxation": {"source": "a calculated one from the Alexandria database", "space_group": "P4/nmm", "origin_choice": 2, "cell": {"a": 4.252, "c": 9.961}, "sites": [["Y", "2c", 0.25, 0.25, 0.2382], ["Rh", "2a", 0.75, 0.25, 0], ["Rh", "2c", 0.25, 0.25, 0.6311], ["Al", "2b", 0.75, 0.25, 0.5], ["Al", "2c", 0.25, 0.25, 0.8767]]}}, "notes_on_the_results": {"notes": ["No lower state came from starting with parallel or opposed spins."]}, "run_times": {"relaxation_and_ground_state": ["The learned potential PET-MAD, first guess at the structure, which DFT may not use (10 atoms): 12 s on 4 vCPUs (AMD EPYC).", "r²SCAN single point, 8 runs (10 atoms): from 7 s (196 k-points, light settings) to 18 s (196 k-points, spin-polarised, light settings) on 4 vCPUs (AMD EPYC), summing to 87 s.", "r²SCAN single point, 4 runs (20 atoms, spin-polarised, light settings): from 9 s (98 k-points) to 18 s (108 k-points) on 16 vCPUs, summing to 48 s.", "r²SCAN relaxation (10 atoms, 216 k-points, 6 steps): 15 s on 4 vCPUs (AMD EPYC).", "r²SCAN relaxation (10 atoms, 486 k-points, 4 steps): 9 s on 16 vCPUs (AMD EPYC).", "r²SCAN single point with band energies (10 atoms, 256 k-points, bands at 126 k-points): 7 s on 16 vCPUs (AMD EPYC).", "Together these used 25 vCPU-minutes."]}}